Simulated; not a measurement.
{"what": "The least recoil energy that knocks S off a surface, as in sputtering and in the ion step of plasma atomic layer etching", "surface": "a monolayer of MoS₂, then modified (added Cl: 16 in the cell, or 11.5 per nm²)", "kick": "It's given to the S atom, and not to the ligands that hang on it, along the outward normal.", "series": "Other records change the material, its ending, the modifier, its coverage, the kicked atoms or the angle.", "method": "Born–Oppenheimer molecular dynamics in plane-wave PAW DFT, with r²SCAN in VASP, a cutoff of 400 eV and no dipole correction. It has Γ alone, Gaussian smearing of 0.08 eV, whose free energy it follows, and the PAW files Cl, Mo and S.", "search": "The kicked atoms are given one common velocity, and the rest start still, at 0 K. Velocity Verlet moves them on VASP's forces, with no thermostat and a time step that keeps each move under about 0.1 Å. As bonds stretch, the electrons are solved again from spin-polarised starts, and a lower state is taken. A trial near the threshold then goes back to about where that state became the lower. The energy that it still gains is added to the outward motion of the kicked atoms and their ligands. A trial ends once the leading atom has turned back, or has come clear, with whatever it carries, by 2.5 Å more than the covalent radii's sum and at least 4 Å, or by 0.8 Å less once it's over the whole slab and pulled by under 0.2 eV/Å. One that does neither in 1.6 ps or 700 steps, or that nears the slab's next image, counts as not leaving. One that is clear counts as leaving if it has energy to spare. That is its kinetic energy along the normal, less the binding that remains and the numerical drift of the total energy, of which a hot molecule, or one with atoms that weren't kicked, is charged only its rise's share. The binding comes from the slab and the fragment calculated apart, each neutral and as it stands. Kicks are tried until one that takes it off and one that doesn't lie within 6%. That assumes that a stronger kick never does less, which can fail where the atom runs into others or can take them with it.", "limits": "This is one site and one direction, and counts only the first flight. What leaves is taken to be neutral, and the electrons stay in their lowest state that was found. Their total spin is free to change, which a real flight may be too quick for, and would then cost more. There are no vibrations, which would spread the threshold, and no spin–orbit coupling, which would lower it for a heavy open-shell atom. It isn't the ion energy at which sputtering begins, since an ion passes on only part of its energy, and that has to be turned outwards.", "check_against_measurements": "Three thresholds in r²SCAN were checked against electron-beam damage. A threshold's largest part is the energy to free an atom, which was checked by 24 elements' cohesive energies, without zero-point or spin–orbit terms. In r²SCAN those are a mean of 0.36 eV (6%) off, and the differences between elements 0.51 eV (25%), of which 94% have the right sign. The three thresholds meet the marks that were set beforehand, and those differences miss theirs, of 20%. Neither check has a surface of this sort, so it's unchecked.", "slab": "Mo₁₆Cl₁₆S₃₂, over 140 Å². The sheet has the bulk crystal's lattice, and hangs free. The modified layer is the lowest, in r²SCAN+rVV10 in our DFT code, of those that learned potentials proposed after 30,579 trial structures. A plasma leaves a layer that is less ordered, and often thicker. Its lattice is r²SCAN+rVV10's, from our DFT code. Its free atoms were relaxed in r²SCAN in VASP, to a largest force of 0.04 eV/Å.", "threshold_in_r²SCAN": {"no_threshold": "The search was stopped unfinished, for want of computing time. A kick of 1.019 eV took the S off, as SCl. The threshold may be much lower."}, "the_kicked_atoms": {"about": "In r²SCAN, before the kick. Bonds are judged by distance, up to 1.25 times the covalent radii's sum, but none is counted between a compound's cations, and only one for an H on a non-metal. Bader's charges scatter by about 0.1 e between like atoms.", "kicked_mass_Da": 32.1, "depth_of_the_S_under_the_highest_atom_Å": 4.19, "bonds_to_the_rest_Å": {"S–S": [2.08], "S–Cl": [2.0]}, "in_the_way": "Going straight, a kicked S would pass 1.76 Å from Cl 50. They're 2.00 Å apart at rest, and their covalent radii sum to 2.07. That atom is carried off too.", "Bader_charges_e": {"the_kicked_S": 0.33, "mean_of_the_atoms_that_hold_it": {"Cl": -0.14, "S": -0.42}}, "the_slab's_gap_on_these_k_points_eV": 0.17, "the_slab's_moment_μB": 2.0}, "frozen_removal_energy": {"about": "The energy to take the kicked atoms far away with every atom frozen, theirs and the slab's, as single points on the r²SCAN structure. The slab and the free atoms are each neutral, and each the lowest that a few starting spins led to. The other methods start from r²SCAN's electronic states, and only rVV10 has long-range dispersion. Nothing relaxes, so it's more than a desorption energy.", "eV": {"r²SCAN": 3.08, "r²SCAN+rVV10": 3.27, "PBEsol": 3.55, "RPBE": 2.53, "HSE06": 3.38}, "the_methods": "agree that it costs energy", "spread_eV": 1.02, "spread_%_of_r²SCAN's": 33.2, "moments_in_r²SCAN_μB": {"free S": 2, "the slab that is left": 0.52}, "note": "A level of the slab's is partly filled, by the smearing or at only some k-points, so its moment isn't an isolated vacancy's."}, "trials_in_r²SCAN": [{"kick_eV": 0.6114, "outcome": "the S was still attached when the time ran out", "after_fs": 1604, "steps_calculated": 380, "highest_rise_of_its_centre_with_any_ligands_still_near_it_Å": 6.42, "drift_of_the_total_energy_%_of_the_kick": 9.7}, {"kick_eV": 1.019, "outcome": "SCl leaves", "after_fs": 543, "steps_calculated": 130, "highest_rise_of_its_centre_with_any_ligands_still_near_it_Å": 5.44, "kinetic_energy_along_the_normal_eV": 0.29, "binding_that_remains_eV": 0.08, "spare_eV": 0.22, "drift_of_the_total_energy_%_of_the_kick": 0.2}, {"kick_eV": 1.698, "outcome": "SCl leaves", "after_fs": 434, "steps_calculated": 116, "highest_rise_of_its_centre_with_any_ligands_still_near_it_Å": 6.07, "kinetic_energy_along_the_normal_eV": 0.58, "binding_that_remains_eV": 0.05, "spare_eV": 0.51, "drift_of_the_total_energy_%_of_the_kick": 1.4}, {"kick_eV": 2.83, "outcome": "SCl leaves", "after_fs": 316, "steps_calculated": 114, "highest_rise_of_its_centre_with_any_ligands_still_near_it_Å": 5.95, "kinetic_energy_along_the_normal_eV": 1.14, "binding_that_remains_eV": 0.05, "spare_eV": 1.09, "drift_of_the_total_energy_%_of_the_kick": -0.2}, {"kick_eV": 4.706, "outcome": "SCl leaves", "after_fs": 219, "steps_calculated": 104, "highest_rise_of_its_centre_with_any_ligands_still_near_it_Å": 5.42, "kinetic_energy_along_the_normal_eV": 2.03, "binding_that_remains_eV": 0.06, "spare_eV": 1.96, "drift_of_the_total_energy_%_of_the_kick": 0.6}], "the_slowest_flight_that_left": {"about": "In r²SCAN, after the kick of 1.019 eV. The rise, the kinetic energy and the pull are along the normal, for the centre of mass of the kicked atoms with any ligands that hung on them, less any that have broken away. Their moment is that within the PAW spheres, which hold only part of it.", "columns": ["fs", "rise_Å", "kinetic_energy_eV", "the_cell's_potential_energy_eV", "pull_back_eV_per_Å", "moment_μB"], "rows": [[49.98, 0.53, 0.4, 0.38, -0.11, 0.57], [96.69, 1.05, 0.44, 0.34, 0.04, 0.64], [139.15, 1.51, 0.4, 0.38, 0.05, 0.73], [185.87, 2.0, 0.37, 0.36, 0.05, 0.72], [236.83, 2.52, 0.35, 0.39, 0.03, 0.68], [287.79, 3.02, 0.33, 0.5, 0.04, 0.66], [338.75, 3.51, 0.32, 0.5, 0.02, 0.66], [389.7, 4.0, 0.32, 0.46, 0.01, 0.67], [444.91, 4.53, 0.31, 0.43, 0.01, 0.68], [495.87, 5.0, 0.3, 0.46, 0.02, 0.71]], "hardest_pull_eV_per_Å": 0.77, "at_a_rise_of_Å": 0.09, "as_SCl_comes_clear": {"angle_from_the_normal_deg": 15, "kinetic_energy_of_its_sideways_motion_eV": 0.02, "kinetic_energy_of_its_rotation_and_vibration_eV": 0.13, "kinetic_energy_of_the_slab_eV": 0.06, "largest_move_of_an_atom_of_the_slab_Å": 0.78}}, "tests_of_the_method": {"The frozen removal energy in r²SCAN on a shifted 2×2 mesh": {"eV": 3.09, "difference_eV": 0.01, "difference_%": 0.3}}, "structure": {"about": "In Å, with atoms counted from 0.", "cell": [[12.693, 0.0, 0.0], [-6.346, 10.992, 0.0], [0.0, 0.0, 23.1]], "symbols": ["S", "S", "S", "S", "S", "S", "S", "S", "S", "S", "S", "S", "S", "S", "S", "S", "Mo", "Mo", "Mo", "Mo", "Mo", "Mo", "Mo", "Mo", "S", "S", "S", "S", "S", "S", "S", "S", "Mo", "Mo", "Mo", "Mo", "Mo", "Mo", "Mo", "Mo", "S", "S", "S", "S", "S", "S", "S", "S", "Cl", "Cl", "Cl", "Cl", "Cl", "Cl", "Cl", "Cl", "Cl", "Cl", "Cl", "Cl", "Cl", "Cl", "Cl", "Cl"], "positions": [[1.571, 0.998, 1.98], [0.201, 3.855, 2.319], [-1.552, 6.429, 1.958], [-3.105, 9.164, 1.894], [4.832, 0.871, 1.883], [3.199, 3.672, 1.941], [1.616, 6.412, 2.038], [0.057, 9.158, 1.991], [7.97, 0.884, 1.962], [6.37, 3.688, 1.954], [4.726, 6.456, 1.914], [3.364, 9.296, 2.364], [11.081, 0.99, 1.939], [9.55, 3.697, 1.946], [7.969, 6.417, 1.904], [6.316, 9.211, 2.076], [-0.217, 1.958, 3.437], [-1.632, 4.654, 3.572], [-3.156, 7.361, 3.493], [-4.678, 10.027, 3.434], [3.343, 1.885, 3.396], [-0.037, 4.198, 9.111], [-0.021, 7.346, 3.54], [-1.569, 10.081, 3.514], [1.591, 1.019, 4.783], [-0.106, 3.721, 5.296], [-1.625, 6.473, 5.106], [-3.178, 9.18, 5.057], [4.779, 0.917, 5.054], [5.936, 3.754, 7.001], [-1.065, 3.311, 7.046], [-0.029, 9.163, 5.116], [3.133, 7.309, 3.549], [1.56, 10.095, 3.606], [0.012, 12.784, 3.489], [-1.596, 15.634, 3.462], [6.357, 7.269, 3.453], [2.441, 9.976, 9.119], [3.114, 12.876, 3.511], [1.63, 15.613, 3.494], [4.779, 6.432, 5.042], [3.129, 9.136, 5.327], [1.566, 11.951, 5.105], [-0.008, 14.675, 4.96], [7.939, 6.444, 5.042], [6.217, 9.23, 4.815], [2.491, 8.437, 7.134], [3.142, 14.694, 5.065], [-0.896, 6.289, 8.627], [0.851, 2.051, 9.568], [7.697, 3.655, 7.936], [2.078, 11.067, 11.094], [1.715, 7.936, 9.841], [1.966, 4.637, 8.026], [-2.108, 3.348, 9.812], [-6.115, 8.93, 6.812], [1.635, 1.141, 6.797], [1.533, 6.323, 5.095], [3.198, 3.66, 5.059], [4.701, 11.906, 5.074], [0.354, 10.778, 8.437], [0.562, 4.942, 11.191], [4.588, 9.456, 9.851], [3.455, 11.555, 7.836]], "held_atoms": [], "kicked_atoms": [29], "direction_of_the_kick": [0, 0, 1], "moves_of_over_0.2_Å_by_the_end_of_the_trial_at_1.019_eV": {"Mo 21": [0.13, -0.23, 0.08], "S 29": [0.82, -0.78, 6.63], "Cl 48": [-0.21, -0.36, 0.51], "Cl 49": [0.46, -0.15, -0.13], "Cl 50": [-2.13, -0.14, 4.36], "Cl 52": [-0.27, 0.02, -0.02], "Cl 54": [0.43, -0.59, 0.27], "Cl 61": [0.42, -0.34, 0.04], "Cl 62": [-0.11, -0.17, -0.08]}}, "run_times": ["r²SCAN relaxation in VASP, 2 runs (64 atoms): 2,174 to 3,689 s each on 16 vCPUs (AMD EPYC).", "single point in VASP (r²SCAN), 8 runs (62 to 64 atoms): 584 to 3,058 s each on 16 vCPUs (AMD EPYC, Intel Xeon).", "single points of a free atom or molecule in VASP, in several spin states (r²SCAN), 5 runs (1 to 2 atoms): 34 to 117 s each on 16 vCPUs (AMD EPYC, Intel Xeon).", "a leg of a r²SCAN trajectory in VASP, 32 runs (64 atoms): 1,306 to 5,946 s each on 16 vCPUs (AMD EPYC, Intel Xeon).", "single points in VASP (r²SCAN, r²SCAN+rVV10, PBEsol, RPBE), 2 runs (63 to 64 atoms): 797 to 864 s each on 16 vCPUs (AMD EPYC).", "single points of a free atom or molecule in VASP, in several spin states (r²SCAN, r²SCAN+rVV10, PBEsol, RPBE) (1 atoms): 101 s on 16 vCPUs (AMD EPYC).", "r²SCAN single point in VASP, with Bader's charges by critic2 (64 atoms): 343 s on 16 vCPUs (AMD EPYC).", "single points in VASP (r²SCAN, HSE06), 2 runs (63 to 64 atoms): 2,498 to 2,575 s each on 16 vCPUs (AMD EPYC, Intel Xeon).", "single points of a free atom or molecule in VASP, in several spin states (r²SCAN, HSE06) (1 atoms): 87 s on 16 vCPUs (AMD EPYC)."]}